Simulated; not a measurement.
{"formula": "Ti5RhIr4", "space_group": "P4/mmm", "property": "Mössbauer parameters", "of": {"nucleus": "193Ir"}, "method": {"name": "r²SCAN", "program": "dft", "known_error": "These runs use's own PAW data, which differ from the ground state's."}, "notes": ["Spin–orbit coupling is left out, which can move the gradients at and beside Ir. In our tests it moved some heavy elements' by next to nothing, and Bi's in Bi₂Se₃ by over half."], "values": {"sites": {"Ir1": {"isomer_shift_mm_per_s": 1.33, "quadrupole_splitting_mm_per_s": 1.25, "Vzz_1e21_V_per_m2": 8.09, "asymmetry": 0, "Vzz_axis": "along c"}, "Ir2": {"isomer_shift_mm_per_s": 1.35, "quadrupole_splitting_mm_per_s": 0.68, "Vzz_1e21_V_per_m2": 4.42, "asymmetry": 0, "Vzz_axis": "along c"}}, "mean_isomer_shift_mm_per_s": 1.34}, "structure": {"cell": {"a": 2.928, "c": 17.303}, "sites": [["Ti", "1a", 0, 0, 0], ["Ti", "2g", 0, 0, 0.2007], ["Ti", "2g", 0, 0, 0.4008], ["Rh", "1d", 0.5, 0.5, 0.5], ["Ir", "2h", 0.5, 0.5, 0.1013], ["Ir", "2h", 0.5, 0.5, 0.3011]], "relaxed_in": "r²SCAN", "starting_structure": "a calculated one from the Alexandria database"}, "ground_state": {"method": "r²SCAN", "program": "dft", "energy_above_hull_meV_per_atom": 27, "magnetic_order": "none"}, "notes_on_the_results": {"notes": ["The parameters are for atoms at rest. Velocities are for the γ ray of 73 keV. The splitting has the sign of eQVzz, for the ground level's tabulated quadrupole moment Q of +751 mb (Stone, IAEA, INDC(NDS)-0833, 2021). A site's number counts its element's sites in the structure's order.", "By Löwdin's projections in the DFT code, Ir1's d orbitals hold 8.00 electrons, and dxy + dx²−y² − (dxz + dyz)/2 − dz² is −0.08, with z along the axis of Vzz; Ir2's d orbitals hold 7.99 electrons, and dxy + dx²−y² − (dxz + dyz)/2 − dz² is −0.08, with z along the axis of Vzz. These counts move charge from anions to cations, so they compare only between sites with like neighbours, and to about 0.03 electron. A positive imbalance makes Vzz more positive, but uneven p orbitals, which aren't counted, often outweigh it.", "The isomer shift is against Ir metal, from the density at the nucleus by a straight line that is fitted to the measured shifts of 7 sites. So few sites make the known error itself unsure, and five of them are complex ions, which we calculated in salts of our own choice."]}, "run_times": {"this_property": ["r²SCAN single point with electric field gradients (10 atoms, 2,646 k-points): 1.8 min on 4 vCPUs (Intel Xeon).", "r²SCAN single point with electric field gradients on a coarser k-mesh as a check (10 atoms, 1,350 k-points): 47 s on 4 vCPUs (Intel Xeon).", "r²SCAN single point (10 atoms, 576 k-points): 26 s on 4 vCPUs (AMD EPYC).", "Together these used 12 vCPU-minutes."]}}